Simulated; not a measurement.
{"formula": "Ba2CaBi2", "space_group": "Cmc2_1", "property": "refractive index and optical absorption", "method": {"name": "r²SCAN with spin–orbit coupling, by independent particles, with the shift that would give HSE06's gap without the coupling, and without excitons, local fields or phonons", "program": "dft", "known_error": "In our tests it missed 15 measured gaps of compounds of Tl, Pb or Bi by 0.4 eV on average, mostly too low, and eight refractive indices were 4% too high."}, "notes": ["Each transition is smeared by 0.1 eV, which limits how well an onset is placed.", "The remaining notes are on the crystal's structure and ground state.", "Without spin–orbit coupling, the gap in r²SCAN+rVV10 of a compound of Pb, Bi or Po can be far wider than the real one, as it is in PbTe and Bi₂Te₃.", "With spin–orbit coupling a gap in r²SCAN+rVV10 is usually too narrow, so it needn't be nearer the real one than the gap without."], "values": {"refractive_index_at_long_wavelengths": 2.99, "electronic_permittivity": 8.92, "refractive_index_at_589_nm": 3.7, "refractive_index_at_589_nm_by_polarisation": {"along a": 3.38, "along b": 3.9, "along c": 3.81}, "birefringence_at_long_wavelengths": 0.045, "birefringence_at_589_nm": 0.524, "abbe_number": null, "onset_of_direct_absorption_at_1_per_μm_eV": 1.19, "onset_above_band_gap_eV": 0.19, "onset_of_direct_absorption_at_10_per_μm_eV": 1.81, "direct_absorption_at_589_nm_per_μm": 22, "efficiency_of_an_ideal_solar_cell_0.5_μm_thick_by_direct_absorption_percent": 26.0}, "structure": {"cell": {"a": 5.169, "b": 19.292, "c": 8.694}, "sites": [["Ba", "4a", 0, 0.0361, 0], ["Ba", "4a", 0, 0.2018, 0.3338], ["Ca", "4a", 0, 0.404, 0.1521], ["Bi", "4a", 0, 0.1762, 0.7428], ["Bi", "4a", 0, 0.438, 0.7903]], "relaxed_in": "r²SCAN+rVV10", "starting_structure": "a calculated one from the Alexandria database"}, "ground_state": {"method": "r²SCAN+rVV10", "program": "dft", "energy_above_hull_meV_per_atom": 1, "magnetic_order": "none"}, "notes_on_the_results": {"notes": ["Every transition is moved up by 0.21 eV, which without the coupling would make the least direct gap 1.45 eV, as in HSE06. The coupling narrows r²SCAN's least direct gap by 0.33 eV, to 0.90 eV, which the shift makes 1.12 eV. It narrows r²SCAN's band gap by 0.36 eV, and the same change turns the 1.36 eV in HSE06 into 1.00 eV.", "Some polarisation reaches 1 per μm at 1.12 eV, and at 1.42 eV all of them do, a spread of 0.30 eV. By axis, it is first reached at 1.12 eV along a, 1.42 eV along b and 1.29 eV along c.", "Up to 8 eV, the mean ε₂, smoothed, has a peak of 11 at 2.6 eV.", "Light of 589 nm lies above the direct gap, so the index there is the real part of a complex one, which we haven't tested and which can change fast with the wavelength. The mean index doesn't rise from 656 nm to 486, where it is 3.84 and 3.37, so it has no Abbe number.", "Sunlight (AM1.5G) offers 48.2 mA/cm² above the band gap of 1.00 eV, of which a film 500 nm thick on a mirror, with no reflection at its front, absorbs 39.9 by direct transitions. With only the radiative loss of a perfect absorber with that gap, a film's efficiency would be 26.0%.", "Without the coupling, by the same functional and shift, absorption would reach 1 per μm at 1.51 eV, which is 0.15 eV above its band gap of 1.36 eV; the spread between polarisations would be 0.29 eV; at 589 nm the absorption would be 7.8 per μm and the index 3.89; a film's efficiency would be 28.0%."]}, "run_times": {"this_property": ["r²SCAN single point, 2 runs (10 atoms): 14 s (24 k-points) and 33 s (120 k-points) on 4 vCPUs (AMD EPYC).", "r²SCAN single point with band energies, 2 runs (10 atoms, 24 k-points): 16 s (bands at 8 k-points) and 36 s (bands at 49 k-points) on 4 vCPUs (AMD EPYC).", "HSE06 single point with band energies (10 atoms, 48 k-points, bands at 1 k-point): 27 s on 32 vCPUs (AMD EPYC).", "r²SCAN+SOC single point with band energies (10 atoms, 24 k-points, with a search for the band edges over many further k-points): 32 s on 16 vCPUs (AMD EPYC).", "r²SCAN+SOC single point with independent-particle optics (10 atoms, 162 k-points, 1,296-point k-mesh for the optics, 204 empty bands): 32 min on 32 vCPUs (AMD EPYC).", "r²SCAN single point with independent-particle optics (10 atoms, 162 k-points, 1,296-point k-mesh for the optics, 102 empty bands): 5.6 min on 16 vCPUs (AMD EPYC).", "r²SCAN single point with independent-particle optics (10 atoms, 48 k-points, 102 empty bands): 12 min on 4 vCPUs (AMD EPYC).", "Together these used 20 vCPU-hours."]}}